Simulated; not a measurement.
{"property": "charge levels of a point defect", "host": "zinc-blende ZnTe", "formula": "ZnTe", "space_group": "F-43m", "defect": "Al on a site of Zn", "symbol": "Al_Zn", "method": "The defects' values and the gaps are calculated by DFT, and not measured. The main ones are the hybrid HSE06's, with r²SCAN's beside them where those were obtained. The program is the DFT code, a plane-wave PAW code, at 420 eV, with one mean-value k-point in each supercell. In every functional the cell is held at r²SCAN's lattice, and the host's sites and the distances between them are r²SCAN's. At each charge r²SCAN relaxed many starts in the small cell (sites, bonds made or broken, spins and random moves), and the best of those in the main cell. HSE06 then relaxed the best few at the charges that might be stable, with further starts where a carrier might settle on one atom. Charged cells have Kumagai and Oba's correction (Phys. Rev. B 89, 195205), by our own code, with the static permittivity. Band edges are the perfect crystal's in the same functional, a hybrid's from a coarse mesh plus r²SCAN's change to a fine one, and they aren't shifted to the measured gap. As a check of the size, r²SCAN's lowest structures were relaxed again in the large cell. There is no spin–orbit coupling, dispersion term or vibrational energy. Each run's spin is collinear and fixed. Open shells with no net spin were tried only on dangling bonds in a covalent crystal, or where some moments had turned over by themselves. Holes on separate anions were mostly tried only with parallel spins, so their net spin is undecided.", "known_error": "Against 60 measured levels of pairs, most of them in Si and none a deep one in an oxide, this method's HSE06 missed by 0.09 eV on average and by at most 0.42, so close levels or spins may be in the wrong order, and 14 of the 60 came out metastable or at or beyond a band's edge. Against 18 measured binding energies HSE06 missed by 0.21 eV on average and by at most 0.74, nearly always binding too strongly. Other functionals' values weren't checked against measurements. Levels in wide-gap oxides and nitrides are probably less sure, since they move with the share of exact exchange. The large cell moved about 95% of r²SCAN's levels and bindings by 0.09 eV or less, though it tends to move a layered host's further. Searching 61 defects again, with three times the random moves, found a lower state in HSE06 for 5 of them, by 0.2 to 0.5 eV, and at 7 of 183 stable charges.", "definitions": "Each charge has the lowest sites, shape and spin that were found for it, so a level may join states on unlike sites. Levels are thermodynamic. Stable charges, structures and unlabelled values are HSE06's. A level at or just beyond an edge is of a localised state, and may lie inside the real gap, above all where HSE06's is too narrow. Another functional's values are for the same charges, from its own valence band, and may lie outside its own gap. They're left out where no such state was obtained in it, or its lowest isn't counted. A state isn't counted if a carrier has over 30% of its weight spread on the far half of the atoms, so shallow, hydrogen-like levels are missing, and such a donor or acceptor shows as charged across the gap. Nor is one in which the host breaks down at an extreme charge, by joining its anions with more holes than the parts bring or by further atoms leaving their sites, though most that have a milder charge's shape do count, as do most pairs with v_O at +2. Such states weren't searched in full. A state's energy is its cell's less the perfect cell's, with its electrons exchanged at the valence band's top and no reservoir for its atoms. Its nearest atoms are in Å from its middle. An atom's moment is the spin in its share of the cell, which can be a neighbour's dangling bond's. A small v is a vacancy.", "notes_with_values_in_HSE06_unless_they_name_another_method": [], "band_gap_eV": {"HSE06": 2.24, "r2SCAN": 1.79}, "stable_charges_in_HSE06": [1], "charge_transition_levels": [], "levels_at_or_just_beyond_an_edge_in_HSE06": [{"transition": "(+1/-1)", "above_valence_band_eV": {"HSE06": 2.27, "r2SCAN": 1.94, "r2SCAN_in_the_large_cell": 1.94}, "below_conduction_band_in_HSE06_eV": -0.03}], "states": [{"method": "HSE06", "charge": 1, "stable_for_fermi_levels_eV": [0.0, 2.24], "net_spin_μB": 0, "structure": "One Al lies on a 4-fold site of Zn, with 4 Te at 2.63 Å.", "energy_eV": {"HSE06": 2780.359}, "of_which_Kumagai_Oba_correction_eV": 0.102, "nearest_atoms": ["Al 0.00 0.00 0.00", "Te -1.52 -1.52 1.52", "Te -1.52 1.52 -1.52", "Te 1.52 1.52 1.52", "Te 1.52 -1.52 -1.52"]}, {"method": "HSE06", "charge": 0, "stable_for_fermi_levels_eV": null, "net_spin_μB": 1, "structure": "One Al lies on a 4-fold site of Zn, with 4 Te at 2.72 to 2.74 Å. Its largest moments, in μB, are 0.29 on Al.", "energy_eV": {"HSE06": 2782.861}, "of_which_Kumagai_Oba_correction_eV": 0}, {"method": "HSE06", "charge": -1, "stable_for_fermi_levels_eV": null, "net_spin_μB": 0, "structure": "One Al lies between the sites, with 6 Te at 2.80 to 3.57 Å and 3 Zn at 2.98 Å. A 4-fold site of Zn is empty, 1.89 Å from the Al.", "energy_eV": {"HSE06": 2784.894}, "of_which_Kumagai_Oba_correction_eV": 0.109}], "search": {"charges_tried": [-3, -2, -1, 0, 1, 2, 3], "r2SCAN_relaxations_in_the_small_cell": 358, "r2SCAN_relaxations_in_the_main_cell": 29, "HSE06_relaxations": 7}, "host_crystal": {"lattice": "relaxed in r²SCAN", "primitive_cell_Å": ["3.0569 -3.0569 0.0000", "-3.0569 0.0000 -3.0569", "3.0569 3.0569 0.0000"], "atoms_Å": ["Zn 0.0000 0.0000 0.0000", "Te 1.5284 -1.5284 -1.5284"], "static_permittivity_in_r2SCAN_xx_yy_zz": [10.5, 10.5, 10.5], "supercells": {"small": {"atoms": 64, "nearest_image_Å": 12.2}, "main": {"atoms": 216, "nearest_image_Å": 18.3, "matrix": [[-3, -6, -3], [-3, 0, 3], [-3, 0, -3]], "k_point": [0.23, -0.23, -0.25]}, "large": {"atoms": 384, "nearest_image_Å": 24.5}}}, "run_times": ["search of many r²SCAN relaxations, four at a time, in the small cell, 7 runs (64 atoms): 724 to 4,284 s each on 16 vCPUs (AMD EPYC).", "r²SCAN relaxation, in the main cell, 30 runs: 6 to 31 s each on one H100.", "HSE06 band edges, in the primitive cell (2 atoms): 12 s on 32 vCPUs (AMD EPYC).", "r²SCAN band edges, in the primitive cell, 2 runs (2 atoms): 6 to 27 s each on 32 vCPUs (AMD EPYC).", "HSE06 relaxation, in the main cell, 8 runs: 19 to 79 s each on one H100.", "r²SCAN relaxation, in the large cell, 4 runs: 12 to 42 s each on one H100."]}